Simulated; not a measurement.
{"formula": "RbAuSe2", "space_group": "P4/mbm", "property": "relaxed structure and formation energy", "method": {"name": "r²SCAN+rVV10", "program": "dft"}, "notes": ["A learned potential took the relaxation's first steps, and DFT finished it. No distortion of lower symmetry was looked for, except any that an order of spins or orbitals brings, so the crystal may be unstable against one.", "The values with spin–orbit coupling rest on a further run, with no atom moved. All the others leave it out.", "The hull is built from a list of measured and predicted phases of these elements, in the same method. Most of those were relaxed by a learned potential and then loosely by DFT, which in a few left the potential's cell as it was.", "In our tests the cohesive energies of 22 transition metals missed by 0.4 eV per atom on average, and a compound carries its elements' errors in proportion.", "The formation energy is relative to bcc Rb, fcc Au and trigonal Se.", "The gap in r²SCAN+rVV10 is typically 20 to 30% too narrow, by our tests."], "caution": "Some of these results are doubtful; see the notes after them.", "structure": {"cell": {"a": 7.891, "c": 3.706}, "sites": [["Rb", "2a", 0, 0, 0], ["Au", "2d", 0, 0.5, 0], ["Se", "4h", 0.1488, 0.6488, 0.5]], "relaxed_in": "r²SCAN+rVV10", "before_relaxation": {"source": "a calculated one, made by putting other elements into a structure from the Materials Project or the Crystallography Open Database and relaxing it with the learned potential PET-OMat", "space_group": "P4/mbm", "cell": {"a": 8.161, "c": 3.777}, "sites": [["Rb", "2a", 0, 0, 0], ["Au", "2d", 0, 0.5, 0], ["Se", "4h", 0.1435, 0.6435, 0.5]]}}, "values": {"formation_energy_eV_per_atom": -0.691, "energy_above_hull_meV_per_atom": 0, "cohesive_energy_eV_per_atom": 3.2, "band_gap_eV": 1.11, "gap_is_direct": false, "least_direct_gap_eV": 1.46, "density_g_per_cm3": 6.34, "volume_Å3_per_atom": 28.85, "magnetic_order": "none", "formation_energy_with_spin_orbit_eV_per_atom": -0.698, "band_gap_with_spin_orbit_eV": 1.1, "least_direct_gap_with_spin_orbit_eV": 1.43, "dimensions_of_bonding": 3, "is_polar": false, "nearest_neighbours_Å": {"Au–Se": 2.49, "Rb–Se": 3.53}, "neighbours": {"Rb": "8 Se at 3.53 Å [RbSe₈ cube]", "Au": "4 Se at 2.49 Å [AuSe₄ square, angles 84 to 96°]", "Se": "2 Au at 2.49 Å (96° apart) and 4 Rb at 3.53 Å"}, "shortest_distances_of_other_pairs_Å": {"Rb–Rb": 3.71, "Au–Au": 3.71, "Rb–Au": 3.95}, "lowest_mixture_of_other_formulas": [{"formula": "Rb2Se3", "space_group": "Cmc2_1", "share_of_atoms": 0.417, "formation_energy_eV_per_atom": -0.967, "structure_is_from": "the Materials Project"}, {"formula": "AuSe", "space_group": "C2/m", "share_of_atoms": 0.333, "formation_energy_eV_per_atom": -0.088, "structure_is_from": "the Materials Project"}, {"formula": "RbAuSe", "space_group": "Cmcm", "share_of_atoms": 0.25, "formation_energy_eV_per_atom": -0.816, "structure_is_from": "the Materials Project"}], "energy_above_that_mixture_meV_per_atom": -55}, "notes_on_the_results": {"notes": ["Through its 4 Se, Au shares edges with 2 Au. That count leaves out Rb.", "Learned potentials relaxed some other structures of this formula and put them higher, and DFT didn't calculate them, so one may still be lower. The nearest is in space group P2_1/c, and is estimated to lie about 45 meV per atom higher.", "The relaxed crystal is itself among the listed phases, one built by analogy with a form of KAuSe₂.", "No moments survive from a start with parallel spins.", "The band gap is indirect, from Γ to a point near k = (0.5, 0.44, 0.23). The least direct gap lies at a point near k = (0.14, 0, 0.21). Here k is in the reciprocal axes of the conventional cell."], "on_the_method": {"known_error": "On compounds with a large volume per atom in our tests, it missed measured formation enthalpies by 0.06 eV per atom and volumes by 1.7% on average. Its competing phases and elements may have used any of our builds. Put on one zero, their energies agreed within 0.13 meV per atom in nine of ten, but about one magnetic run in fifty ended in another state."}}, "run_times": {"relaxation_and_ground_state": ["The learned potential PET-MAD, first guess at the structure, which DFT may not use (8 atoms): 10 s on 4 vCPUs (AMD EPYC).", "r²SCAN+rVV10 single point, 3 runs (8 atoms): from 7 s (24 k-points) to 14 s (160 k-points) on 4 vCPUs (Intel Xeon), summing to 34 s.", "r²SCAN+rVV10 relaxation (8 atoms, 54 k-points, 6 steps): 17 s on 4 vCPUs (Intel Xeon).", "r²SCAN+rVV10 single point with band energies, 4 runs (8 atoms, 54 k-points): from 13 s (bands at 31 k-points) to 17 s (bands at 49 k-points) on 4 vCPUs (Intel Xeon), summing to 59 s.", "r²SCAN+rVV10+SOC single point with band energies (8 atoms, 24 k-points, bands at 13 k-points): 10 s on 16 vCPUs (Intel Xeon).", "Together these used 11 vCPU-minutes."]}}